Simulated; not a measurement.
{"material": "amorphous SiO₂/largely crystalline HfO₂ with an oxide layer of Te", "family": "dipole layers between amorphous silica and largely crystalline hafnia", "design": {"dopant": "Te", "codopant": null, "share": 50}, "added_cations_1e14_per_cm2": {"Te": 7.26}, "method": "Learned potentials made this structure. NEP89 quenched the two films, and PET-MAD relaxed them, and then, with every mass set to 25 u, melted the middle of the stack at 5000 K, held it at 3200 K for 4.5 ps, cooled it to 1400 K in 9 ps and then to 100 K, and relaxed it. r²SCAN at 500 eV (PAW, Γ point, dipole correction) then relaxed it for up to 12 steps, towards 0.12 eV/Å. Atoms tagged 0 stayed where the potentials put them, and those tagged 2 moved as one body. The undoped stacks' and crystalline oxides' values were calculated beforehand in the DFT code, with the same PAW files. A threshold shift is the vacuum step of a blank, which is the same stack with a layer of HfO₂, less this stack's.", "check_against_measurements": "This method missed its check: for six elements, differences between mean shifts were 0.32 V off, where 0.25 was allowed and predicting no change gives 0.44. That supports a large change's direction, and not its size. The other quantities are unchecked. No measured shift was compared for Te.", "limits": "There is no silicon channel, gate metal or fixed charge, and the layer was put at the interface by hand. The potentials have no explicit long-range electrostatics. PET-MAD's energies favour large dipoles more than r²SCAN's do, so it probably exaggerates differences between layers. The slab's free faces can set its gap. The melt's height is fixed by an assumed volume for each oxide, which the added thickness mostly repeats.", "note": "This is one small glass. Its step scatters from glass to glass by 0.6 to 1.2 V, depending on the layer, so only the mean of many is a prediction. A state's shares are as the DFT code divides it among the atoms, and another division would give other shares.", "zero_of_the_shifts": "The blank only adds HfO₂ to HfO₂, which should shift nothing, yet its vacuum step lies 0.26 ± 0.05 V from that of the stack with no layer, for an unknown cause. So the zero of these shifts is unsure by about that much, and those from the blank were mostly more negative than the measured ones.", "threshold_shift_of_all_cells_V": {"mean": -0.907, "standard_error": 0.072, "cells": 128, "mean_from_the_stack_with_no_layer": -0.642}, "r2SCAN": {"vacuum_step_hafnia_less_silica_eV": -0.827, "slab_gap_eV": 3.007, "highest_filled_state_shares": {"O": 0.93, "Si": 0.0, "Hf": 0.07, "Te": 0.0}, "lowest_empty_state_shares": {"O": 0.44, "Si": 0.02, "Hf": 0.02, "Te": 0.51}, "threshold_shift_V": -1.558, "largest_force_left_eV_per_angstrom": 0.651, "dopants": {"Te": {"effective_coordination_number": 3.21, "oxygen_bond_angstrom": 1.915, "share_of_its_oxygens_on_Si": 0.36, "share_of_its_oxygens_on_Hf": 0.52}}, "Si_O_Si_bridges": 42, "oxygens_on_one_Si": 12, "O_O_bonds": 0}, "structure_from_the_learned_potentials": {"cell_angstrom": [10.5, 10.5, 30.0], "elements": "O Si Si Si O O O Si O O O Si Si O Si O Si Si Si O Si O O Si O O O Si Si O O O O O Si O O Si O O Si O O O O Si O O Si O O O O Si O Si O O O Si Si O O Si O O O O O O O O Hf O O Hf O O O O Hf O O Hf Hf O Hf O O O Hf O Hf O O O O O Hf O Hf O O O Hf O O Hf O O Hf Hf O O Hf O O O O Hf Hf O O O O Hf O Hf O O Hf O O O Hf O O O Hf O Hf O O Hf O O Te O Te Te O Te O O Te Te O O O O Te O O O Te O O O", "tags": "111000111110010001101110010110011100010110000011001010110000011100100001212122111212211222111112212121112212111121222211221111222212112222221121111111111111111111111111", "positions_angstrom": [[2.498, 2.06, 11.178], [3.492, 3.336, 11.349], [6.285, 7.535, 9.171], [1.159, 3.825, 5.992], [6.919, 7.622, 6.008], [6.469, 1.469, 6.23], [10.235, 4.273, 9.974], [9.321, 3.71, 11.199], [0.336, 9.607, 18.398], [7.262, 0.309, 11.051], [6.148, 6.705, 10.595], [8.874, 3.632, 6.318], [10.361, 4.846, 8.493], [0.701, 5.89, 13.088], [3.841, 4.795, 5.796], [1.033, 4.197, 7.579], [7.846, 0.888, 6.907], [8.23, 1.101, 10.016], [4.249, 9.364, 10.063], [4.77, 3.497, 5.397], [5.548, 3.061, 13.605], [9.804, 0.731, 10.125], [1.394, 9.211, 15.087], [8.081, 8.376, 6.892], [1.217, 0.791, 8.229], [7.063, 3.508, 13.596], [1.856, 8.238, 7.41], [5.169, 7.393, 11.76], [0.504, 10.458, 9.403], [8.982, 2.022, 6.611], [10.392, 9.069, 8.862], [4.809, 2.845, 12.187], [8.642, 4.922, 12.026], [1.813, 8.823, 21.067], [2.26, 1.358, 7.126], [3.602, 4.779, 7.395], [3.718, 9.927, 8.62], [7.336, 9.568, 12.093], [2.317, 4.683, 5.204], [8.254, 2.656, 10.543], [2.586, 0.5, 11.492], [7.567, 8.204, 8.451], [1.594, 2.268, 5.978], [10.159, 4.002, 5.366], [4.715, 6.122, 5.475], [6.066, 3.047, 6.28], [3.972, 6.195, 15.769], [4.101, 0.05, 11.146], [0.318, 7.854, 7.885], [0.245, 6.421, 8.659], [1.617, 10.142, 10.531], [8.157, 9.908, 6.351], [0.582, 8.502, 12.645], [4.162, 3.597, 8.338], [5.436, 5.29, 18.175], [4.954, 5.793, 14.55], [7.372, 3.883, 5.756], [3.384, 2.216, 7.939], [7.768, 0.681, 8.492], [3.17, 9.232, 7.243], [5.41, 7.195, 6.484], [4.01, 3.881, 9.909], [10.441, 3.079, 12.248], [0.916, 9.734, 13.594], [5.585, 6.609, 7.999], [2.811, 0.039, 6.35], [2.157, 0.11, 13.012], [9.612, 7.793, 6.765], [8.996, 4.578, 7.64], [4.389, 8.449, 6.552], [5.712, 3.369, 7.852], [5.474, 1.617, 14.447], [4.228, 0.048, 24.368], [10.152, 0.167, 14.019], [5.7, 0.05, 22.983], [2.86, 7.156, 20.718], [2.935, 8.806, 24.74], [8.22, 7.048, 22.788], [9.8, 6.993, 19.102], [8.999, 7.826, 16.614], [0.855, 0.001, 20.204], [8.224, 3.549, 22.789], [8.118, 1.282, 15.725], [4.228, 3.549, 24.37], [6.812, 5.302, 23.274], [9.474, 9.04, 20.754], [8.174, 5.095, 14.091], [5.695, 7.05, 22.98], [0.129, 1.798, 24.791], [0.128, 8.8, 24.793], [8.06, 0.021, 20.617], [8.009, 4.968, 16.368], [9.059, 3.209, 20.712], [9.494, 5.305, 20.921], [1.774, 6.894, 18.993], [2.975, 0.05, 22.782], [5.376, 8.798, 24.796], [4.156, 2.396, 19.834], [9.48, 3.549, 24.371], [1.778, 5.421, 21.139], [1.562, 5.303, 23.268], [1.759, 1.642, 21.219], [2.371, 7.757, 16.922], [5.839, 8.222, 17.06], [1.565, 1.801, 23.267], [0.444, 7.052, 22.978], [4.28, 7.358, 19.352], [6.815, 1.799, 23.276], [2.03, 0.954, 18.744], [0.159, 5.172, 17.372], [3.525, 6.082, 17.853], [8.476, 7.18, 20.646], [5.7, 3.55, 22.983], [4.21, 4.958, 20.753], [1.564, 8.802, 23.266], [0.449, 0.051, 22.977], [0.127, 5.3, 24.793], [5.373, 5.3, 24.796], [2.593, 4.522, 18.649], [2.565, 3.416, 20.568], [9.478, 7.05, 24.37], [8.226, 0.043, 22.79], [6.875, 5.531, 21.047], [4.35, 10.089, 19.3], [7.377, 1.922, 21.114], [5.896, 8.774, 19.053], [2.973, 3.552, 22.786], [9.483, 0.047, 24.369], [8.186, 5.302, 24.744], [8.189, 1.802, 24.745], [0.261, 7.877, 17.64], [2.933, 5.305, 24.739], [7.172, 10.271, 18.858], [6.855, 8.736, 21.052], [6.814, 8.8, 23.273], [2.968, 7.059, 22.784], [0.448, 3.552, 22.978], [2.936, 1.802, 24.739], [4.225, 7.051, 24.368], [5.377, 1.799, 24.796], [0.462, 5.331, 19.463], [7.287, 7.186, 18.95], [8.186, 8.799, 24.746], [7.313, 6.881, 16.968], [4.735, 6.478, 13.036], [0.535, 1.83, 16.102], [5.794, 4.412, 19.892], [0.527, 3.411, 19.976], [3.838, 1.13, 18.383], [9.41, 3.814, 16.961], [5.73, 8.997, 9.604], [1.079, 4.108, 13.451], [9.816, 4.206, 14.768], [6.487, 6.191, 14.95], [6.611, 0.278, 15.142], [3.264, 8.714, 15.551], [2.593, 4.413, 12.119], [3.859, 7.988, 10.929], [8.602, 3.83, 18.841], [8.584, 8.698, 11.619], [9.804, 7.158, 12.073], [4.703, 4.186, 14.41], [7.516, 10.309, 13.569], [3.703, 10.281, 16.388], [9.996, 0.374, 15.96], [5.994, 8.679, 12.352], [8.788, 6.995, 13.636], [9.715, 1.204, 20.305]]}, "structure_after_r2SCAN": {"cell_angstrom": [10.5, 10.5, 30.0], "elements": "O Si Si Si O O O Si O O O Si Si O Si O Si Si Si O Si O O Si O O O Si Si O O O O O Si O O Si O O Si O O O O Si O O Si O O O O Si O Si O O O Si Si O O Si O O O O O O O O Hf O O Hf O O O O Hf O O Hf Hf O Hf O O O Hf O Hf O O O O O Hf O Hf O O O Hf O O Hf O O Hf Hf O O Hf O O O O Hf Hf O O O O Hf O Hf O O Hf O O O Hf O O O Hf O Hf O O Hf O O Te O Te Te O Te O O Te Te O O O O Te O O O Te O O O", "tags": "111000111110010001101110010110011100010110000011001010110000011100100001212122111212211222111112212121112212111121222211221111222212112222221121111111111111111111111111", "positions_angstrom": [[2.506, 2.08, 10.98], [3.421, 3.392, 11.275], [6.288, 7.547, 9.145], [1.159, 3.825, 5.992], [6.919, 7.622, 6.008], [6.469, 1.469, 6.23], [10.28, 4.227, 9.943], [9.353, 3.705, 11.166], [0.537, 10.086, 18.105], [7.247, 0.349, 11.106], [6.216, 6.693, 10.536], [8.874, 3.632, 6.318], [10.361, 4.846, 8.493], [0.753, 6.003, 13.037], [3.841, 4.795, 5.796], [1.033, 4.197, 7.579], [7.846, 0.888, 6.907], [8.215, 1.099, 10.031], [4.239, 9.363, 10.057], [4.77, 3.497, 5.397], [5.436, 3.189, 13.611], [9.79, 0.722, 10.124], [1.296, 9.486, 15.044], [8.081, 8.376, 6.892], [1.217, 0.791, 8.229], [6.943, 3.651, 13.484], [1.856, 8.238, 7.41], [5.205, 7.387, 11.638], [0.49, 10.462, 9.393], [8.982, 2.022, 6.611], [10.392, 9.069, 8.862], [4.657, 2.941, 12.226], [8.682, 4.947, 11.941], [2.17, 9.282, 20.76], [2.26, 1.358, 7.126], [3.602, 4.779, 7.395], [3.718, 9.927, 8.62], [7.284, 9.633, 12.196], [2.317, 4.683, 5.204], [8.269, 2.66, 10.529], [2.542, 0.553, 11.438], [7.567, 8.204, 8.451], [1.594, 2.268, 5.978], [10.159, 4.002, 5.366], [4.715, 6.122, 5.475], [6.066, 3.047, 6.28], [4.214, 6.686, 15.49], [4.05, 0.009, 11.182], [0.318, 7.854, 7.885], [0.245, 6.421, 8.659], [1.606, 10.129, 10.506], [8.157, 9.908, 6.351], [0.637, 8.604, 12.684], [4.162, 3.597, 8.338], [5.778, 5.799, 17.831], [5.109, 5.926, 14.379], [7.372, 3.883, 5.756], [3.384, 2.216, 7.939], [7.768, 0.681, 8.492], [3.17, 9.232, 7.243], [5.41, 7.195, 6.484], [4.044, 3.941, 9.888], [10.471, 3.111, 12.231], [0.768, 9.946, 13.553], [5.585, 6.609, 7.999], [2.811, 0.039, 6.35], [2.0, 0.336, 12.954], [9.612, 7.793, 6.765], [8.996, 4.578, 7.64], [4.389, 8.449, 6.552], [5.712, 3.369, 7.852], [5.326, 1.803, 14.471], [4.584, 0.521, 24.043], [9.905, 0.264, 13.832], [6.057, 0.522, 22.658], [3.233, 7.636, 20.415], [3.292, 9.279, 24.416], [8.577, 7.52, 22.464], [10.205, 7.512, 18.826], [9.318, 8.12, 16.319], [1.113, 0.402, 19.921], [8.58, 4.021, 22.465], [7.989, 1.62, 15.418], [4.584, 4.022, 24.046], [7.168, 5.774, 22.95], [9.843, 9.549, 20.466], [8.21, 5.118, 13.954], [6.052, 7.523, 22.656], [0.485, 2.271, 24.466], [0.485, 9.273, 24.469], [8.388, 0.519, 20.302], [8.202, 5.178, 16.201], [9.417, 3.676, 20.475], [9.846, 5.785, 20.596], [2.154, 7.404, 18.711], [3.331, 0.522, 22.458], [5.732, 9.27, 24.471], [4.403, 2.848, 19.315], [9.836, 4.021, 24.046], [2.138, 5.886, 20.824], [1.918, 5.776, 22.944], [2.102, 2.116, 20.878], [2.509, 7.95, 16.495], [6.357, 8.677, 16.734], [1.922, 2.274, 22.943], [0.8, 7.525, 22.653], [4.65, 7.876, 19.04], [7.172, 2.272, 22.951], [2.323, 1.251, 18.428], [0.312, 5.47, 17.145], [3.817, 6.572, 17.599], [8.861, 7.652, 20.332], [6.056, 4.023, 22.659], [4.549, 5.42, 20.35], [1.921, 9.274, 22.942], [0.805, 0.523, 22.653], [0.483, 5.773, 24.469], [5.73, 5.773, 24.472], [2.872, 5.011, 18.308], [2.876, 3.876, 20.231], [9.834, 7.522, 24.046], [8.582, 0.516, 22.466], [7.202, 5.981, 20.72], [4.786, 10.565, 18.842], [7.689, 2.389, 20.815], [6.326, 9.201, 18.705], [3.329, 4.024, 22.462], [9.839, 0.52, 24.045], [8.543, 5.774, 24.42], [8.545, 2.274, 24.421], [0.565, 8.396, 17.28], [3.289, 5.778, 24.415], [7.588, 10.721, 18.507], [7.223, 9.203, 20.707], [7.17, 9.272, 22.949], [3.325, 7.531, 22.46], [0.804, 4.024, 22.654], [3.293, 2.275, 24.415], [4.581, 7.524, 24.044], [5.733, 2.272, 24.472], [0.825, 5.838, 19.147], [7.672, 7.575, 18.649], [8.543, 9.271, 24.422], [7.64, 7.19, 16.678], [4.786, 6.42, 12.852], [0.402, 1.976, 15.752], [6.159, 4.897, 19.533], [0.846, 3.894, 19.633], [4.071, 1.544, 17.993], [9.601, 4.072, 16.858], [5.725, 9.008, 9.585], [1.083, 4.204, 13.4], [9.887, 4.272, 14.624], [6.631, 6.289, 14.747], [6.371, 0.451, 15.262], [3.121, 8.55, 14.788], [2.461, 4.468, 11.947], [3.864, 7.945, 10.842], [8.725, 4.212, 18.657], [8.622, 8.849, 11.812], [9.86, 7.298, 12.095], [4.674, 4.365, 14.458], [7.18, 10.267, 13.726], [4.198, 9.891, 15.364], [9.678, 0.672, 15.738], [5.977, 8.665, 12.267], [8.85, 7.021, 13.625], [10.041, 1.694, 20.034]]}, "run_times": ["melt and quench of 2 cells with the learned potential PET-MAD, 64 runs (168 atoms): 2,813 to 6,024 s each on 4 vCPUs (AMD EPYC, Intel Xeon).", "r²SCAN relaxation, 128 runs (168 atoms): 122 to 810 s each on 16 vCPUs (AMD EPYC, Intel Xeon).", "HSE06 single point, 4 runs (168 atoms): 427 to 714 s each on 16 vCPUs (AMD EPYC, Intel Xeon)."]}